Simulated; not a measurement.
{"formula": "LaBiS3", "space_group": "P2_1/m", "property": "effective masses", "method": {"name": "r²SCAN+rVV10 without spin–orbit coupling or phonons, as the bare bands' conductivity masses, averaged over each edge's carriers at 300 K", "program": "The DFT code and BoltzTraP2 26.3.1", "known_error": "Without spin–orbit coupling, masses in compounds of Tl, Pb, Bi, Po or At can be far off, and in our tests on two lead chalcogenides were about four times the measured ones or more."}, "notes": ["A carrier's mass is the harmonic mean over directions.", "The distance to the next band is the least at one k-point, among the states within 0.1 eV of the edge.", "Spin–orbit coupling on its heavy atoms can change the masses markedly.", "Coordinates of k are in the reciprocal axes of the conventional cell.", "The remaining notes are on the crystal's structure and ground state.", "Without spin–orbit coupling, the gap in r²SCAN+rVV10 of a compound of Pb, Bi or Po can be far wider than the real one, as it is in PbTe and Bi₂Te₃.", "With spin–orbit coupling a gap in r²SCAN+rVV10 is usually too narrow, so it needn't be nearer the real one than the gap without."], "caution": "Some of these results are doubtful; see the notes after them.", "values": {"electron_mass_mₑ": 0.65, "electron_masses_by_direction_mₑ": {"along b": 0.39, "normal to the bc plane": 0.7, "along c": 1.6}, "electron_density_of_states_mass_mₑ": 1.3, "effective_density_of_conduction_states_at_300_K_per_cm3": 3.7e+19, "conduction_bottom_at": "zone-boundary point k = (0.5, 0, 0)", "distance_to_the_next_conduction_band_eV": 0.22, "hole_mass_mₑ": 1.3, "hole_masses_by_direction_mₑ": {"at 11° from c": 0.71, "along b": 1.3, "at 11° from the normal to the bc plane": 6.2}, "hole_density_of_states_mass_mₑ": 3.1, "effective_density_of_valence_states_at_300_K_per_cm3": 1.3e+20, "valence_top_at": "Γ", "distance_to_the_next_valence_band_eV": 0.48}, "structure": {"cell": {"a": 7.97, "b": 4.048, "c": 8.064, "beta": 93.27}, "sites": [["La", "2e", 0.1256, 0.25, 0.2798], ["Bi", "2e", 0.6529, 0.25, 0.1694], ["S", "2e", 0.1205, 0.25, 0.8942], ["S", "2e", 0.6108, 0.25, 0.8223], ["S", "2e", 0.8198, 0.25, 0.4729]], "relaxed_in": "r²SCAN+rVV10", "starting_structure": "a calculated one from the Alexandria database"}, "ground_state": {"method": "r²SCAN+rVV10", "program": "dft", "energy_above_hull_meV_per_atom": 45, "magnetic_order": "none"}, "notes_on_the_results": {"notes": ["The valence band comes within 0.02 eV of its top at the zone-boundary point k = (0.5, 0, 0) too.", "With spin–orbit coupling the valence top is at a point near k = (0.46, 0, 0.08), so the holes' masses may differ from these.", "The remaining notes are on the crystal's structure and ground state.", "The crystal lies 45 meV per atom above another structure of this formula, one built by analogy with a form of LaTmS₃, in space group P2_1/m too but with its atoms arranged differently."]}, "run_times": {"this_property": ["r²SCAN+rVV10 single point with band energies, 6 runs (10 atoms, 36 k-points): from 7 s (bands at 269 k-points) to 15 s (bands at 320 k-points) on 16 vCPUs (AMD EPYC), summing to 65 s.", "BoltzTraP2, band interpolation and Boltzmann transport (10 atoms, 4 bands, 776 irreducible k-points): 24 s on 4 vCPUs (AMD EPYC).", "Together these used 19 vCPU-minutes."]}}